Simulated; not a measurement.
{"formula": "InAs", "crystal": "InAs", "space_group": "F-43m", "property": "how much a point defect lowers the lattice thermal conductivity", "of": {"defect": "Sn on In's site", "site": "4a (0, 0, 0)", "charge": 1, "unpaired_electrons": 0, "guest's_distance_from_that_site_in_r²SCAN_Å": 0.0, "masses_amu": {"Sn": 118.7, "In": 114.8}, "1e20_per_cm3_as_percent_of_the_atoms": 0.29}, "series": ["Defects on In's site in InAs, at a charge of +1, as scatterers of heat", "Sn on In's site in InAs, at each charge, as a scatterer of heat", "Sn on In's site in different crystals, at a charge of +1, as a scatterer of heat"], "method": {"programs": "VASP 6.6.1 for the forces, phono3py 4.13 for three-phonon scattering and the Boltzmann equation, FourPhonon 1.3 for four-phonon scattering, and our own scripts for the sum over the three lowest branches, isotope scattering (by Tamura's formula), relaxations, force constants and T-matrix", "steps": ["The defect's spin and starting structure were taken from a separate search of ours in VASP, among several structures. By that search's energies in r²SCAN+rVV10, set against HSE06's band edges, this is its stable charge for Fermi levels from 0 to 0.42 eV above the valence-band top, in a gap of 0.43 eV.", "It was relaxed in r²SCAN in supercells of 64 and 216 sites, and from r²SCAN's structure in HSE06 and in PBEsol in 64, each at that method's own lattice constants, in a uniform background charge. Since one k-point can distort a defect in the small supercell, r²SCAN relaxed it there with 4 symmetric ones, and the force that one alone then leaves was taken out of the other two methods' relaxations. Its distances and stretching constants are given for the large supercell in r²SCAN, and for the small one in the other two.", "In each of those, force constants were calculated for the guest and its first neighbours, and for any far-moved or spin-bearing atoms and their neighbours, by moves of ±0.02 Å, with symmetry used for equivalent atoms. In r²SCAN's small supercell that was done for the nearest 17 atoms, out to about the second neighbours, and every method takes the outer ones' part from there. HSE06 and PBEsol take the change from the small supercell to the large one from r²SCAN. Further out, to about 12 Å, the change in the force constants comes from the defect's strain and the pure crystal's third-order constants.", "Each phonon's rate of scattering is the T-matrix's, which holds to all orders for one defect in an endless crystal (after Mingo and others, 2010). It's averaged over the defect's orientations, multiplied by the concentration, and added to the phonon's other rates. A rate that is given for a frequency is a weighted mean over the phonons within about 12% of it, each scaled to it as the fourth power (or within about 20% and as the square, for the pure crystal's). So near a sharp resonance it can be far from the rate at that very frequency. Mass and bonds interfere, so their separate parts don't add up to the whole. A resonance here is a frequency at which one scattering channel's phase shift rises through an odd multiple of π/2, where that channel scatters as strongly as it can. It may be sharp or very broad, and is counted only if the shift goes on by at least 0.1π before it falls back. The shifts are found with the crystal's spectrum smoothed over about 0.2% of its highest frequency, so a resonance that needs a sharper feature of that spectrum, such as a flat band's edge, isn't counted. In 200 tests on coarser grids of frequencies and wavevectors, 96% gave the same result within 3%. In the others the lowest resonance moved by up to 60%, or was found on only one grid.", "The pure crystal was relaxed in each method, at 0 K and with no thermal expansion. HSE06's was relaxed in r²SCAN with the hybrid's change in the forces and stress added, as found in a supercell of 64 atoms.", "Its harmonic force constants come from moving each atom by ±0.02 Å, in r²SCAN in a supercell of 216 atoms. HSE06's and PBEsol's are those, plus the method's own difference from r²SCAN in 64 atoms. Each supercell has one k-point, away from Γ, and a cutoff of 420 eV. The host's In has its d shell in the PAW core. The dipoles' long-range part has VASP's Born charges in PBEsol, and the electronic permittivity in HSE06 from our DFT code. It's multiplied by 1.01 in HSE06 and 0.86 in PBEsol, as fitted to their distant force constants.", "Its third- and fourth-order constants were fitted to the forces in small, randomly shaken supercells, in r²SCAN and in PBEsol. HSE06 has no fit of its own. It takes r²SCAN's, with the third order multiplied by 1.03, the ratio of the two methods' cubic forces in one shaken supercell.", "The conductivity is the lattice's alone, with three-phonon, four-phonon and natural isotope scattering, and is a mean over directions unless one is named. Relaxation times were summed over a mesh of 29,791 wavevectors, except in the three lowest branches, which our own script summed over 6,000 distinct ones that crowd towards Γ. There the three- and four-phonon rates are interpolated, with the three-phonon ones near Γ calculated on meshes two and four times as fine. For longer waves than were calculated, both are taken to fall as the square of the frequency. What the full solution of the Boltzmann equation adds to the relaxation times' result was taken from a mesh of 9,261 wavevectors, and the tunnelling between branches was added."], "known_error": "This method missed our pass mark against measurements at 300 K. For 11 impurities that give few free carriers, r²SCAN's added thermal resistivity is typically off by a factor of 1.6, either way, where the mark was 1.5. The worst three are off by 2.5 to 3, and the conductivity itself typically by 22%. Of 21 pairs of their samples that differ clearly, 15 are in the right order. A twelfth impurity gave no result. It's much worse for dopants that give free carriers. For five in Si, 3C-SiC and GaN, the measured added resistivity is typically four times r²SCAN's, and can be far more, probably because the carriers' own scattering is left out. So these values aren't those of a crystal with that many free carriers. The change in the force constants is cut off beyond the nearest atoms, in every method alike. Against r²SCAN's own forces for a frozen sound wave, on ten dopants, that put the bonds' part of the scattering off by about 10% in the middle of the acoustic band, and by a typical factor of 1.5 (2.7 at worst) at the lowest frequencies tested, either way. Against published calculations of 12 defects, r²SCAN's added resistivity is within 40% for nine. For three shallow dopants it's about two to four times smaller than theirs, which we haven't explained."}, "results": {"r²SCAN": {"mean_conductivity_at_300_K_without_free_carriers_W_per_m_K": {"pure": 25.3, "1e17 per cm³": 25.3, "1e18 per cm³": 25.3, "1e19 per cm³": 25.1, "1e20 per cm³": 23.3, "1e21 per cm³": 17.1}, "defects_per_cm3_that_lower_it_by": {"a tenth": 1.3e+20, "half": "over 1e21"}, "with_1e20_defects_per_cm3": {"fall_at_300_K_percent": 7.9, "added_thermal_resistivity_at_300_K_m_K_per_kW": 3.4, "conductivity_at_300_K_with_part_of_the_scattering_W_per_m_K": {"the change of mass alone": 25.3, "the change of the bonds alone": 23.2}, "other_conductivities_W_per_m_K": {"at 200 K": {"pure": 42.9, "with_defects": 37.5}, "at 400 K": {"pure": 17.5, "with_defects": 16.6}, "at 600 K": {"pure": 10.3, "with_defects": 10.0}, "with boundaries that limit free paths to 20 nm, at 300 K": {"pure": 3.37, "with_defects": 3.18}, "with boundaries that limit free paths to 100 nm, at 300 K": {"pure": 7.73, "with_defects": 7.1}, "with boundaries that limit free paths to 1000 nm, at 300 K": {"pure": 16.4, "with_defects": 14.9}}, "below_which_half_of_the_heat_is_carried_by_relaxation_times_at_300_K": {"frequency_THz": {"pure": 1.1}, "free_path_nm": {"pure": 420}}, "mean_scattering_rates_of_phonons_at_300_K_per_ns": {"0.5 THz": {"by_the_defects": 0.0062, "by_their_mass_alone": 7.6e-05, "by_their_bonds_alone": 0.0063, "in_the_pure_crystal": 2.8}, "1 THz": {"by_the_defects": 0.2, "by_their_mass_alone": 0.0024, "by_their_bonds_alone": 0.21, "in_the_pure_crystal": 5.0}, "1.5 THz": {"by_the_defects": 8.9, "by_their_mass_alone": 0.055, "by_their_bonds_alone": 9.2, "in_the_pure_crystal": 29}, "2 THz": {"by_the_defects": 12, "by_their_mass_alone": 0.054, "by_their_bonds_alone": 13, "in_the_pure_crystal": 100}}}, "lowest_resonance": {"frequency_THz": 2.3}, "the_guest's_neighbours": [{"to": "4 As", "distance_Å": 2.64, "stretching_constant_eV_per_Å2": 5.4}], "In's_neighbours_in_the_pure_crystal": [{"to": "4 As", "distance_Å": 2.65, "stretching_constant_eV_per_Å2": 5.2}], "principal_stiffnesses_against_moving_that_atom_alone_eV_per_Å2": {"Sn": [9.6, 9.6, 9.6], "In in the pure crystal": [8.2, 8.2, 8.2]}}, "HSE06": {"mean_conductivity_at_300_K_without_free_carriers_W_per_m_K": {"pure": 28.4, "1e17 per cm³": 28.4, "1e18 per cm³": 28.4, "1e19 per cm³": 28.2, "1e20 per cm³": 26.4, "1e21 per cm³": 19.7}, "defects_per_cm3_that_lower_it_by": {"a tenth": 1.6e+20, "half": "over 1e21"}, "with_1e20_defects_per_cm3": {"fall_at_300_K_percent": 7.0, "added_thermal_resistivity_at_300_K_m_K_per_kW": 2.6, "conductivity_at_300_K_with_part_of_the_scattering_W_per_m_K": {"the change of mass alone": 28.4, "the change of the bonds alone": 26.3}, "other_conductivities_W_per_m_K": {"at 200 K": {"pure": 47.7, "with_defects": 42.5}, "at 400 K": {"pure": 19.9, "with_defects": 18.9}, "at 600 K": {"pure": 11.9, "with_defects": 11.5}, "with boundaries that limit free paths to 20 nm, at 300 K": {"pure": 3.5, "with_defects": 3.31}, "with boundaries that limit free paths to 100 nm, at 300 K": {"pure": 8.21, "with_defects": 7.61}, "with boundaries that limit free paths to 1000 nm, at 300 K": {"pure": 18.0, "with_defects": 16.5}}, "below_which_half_of_the_heat_is_carried_by_relaxation_times_at_300_K": {"frequency_THz": {"pure": 1.1}, "free_path_nm": {"pure": 470}}, "mean_scattering_rates_of_phonons_at_300_K_per_ns": {"0.5 THz": {"by_the_defects": 0.0047, "by_their_mass_alone": 6.7e-05, "by_their_bonds_alone": 0.0048, "in_the_pure_crystal": 2.5}, "1 THz": {"by_the_defects": 0.13, "by_their_mass_alone": 0.0019, "by_their_bonds_alone": 0.14, "in_the_pure_crystal": 4.1}, "1.5 THz": {"by_the_defects": 4.3, "by_their_mass_alone": 0.037, "by_their_bonds_alone": 4.5, "in_the_pure_crystal": 23}, "2 THz": {"by_the_defects": 12, "by_their_mass_alone": 0.067, "by_their_bonds_alone": 13, "in_the_pure_crystal": 88}}}, "lowest_resonance": "none up to 2.9 THz, below which over 90% of the pure crystal's heat is carried", "the_guest's_neighbours": [{"to": "4 As", "distance_Å": 2.64, "stretching_constant_eV_per_Å2": 5.7}], "In's_neighbours_in_the_pure_crystal": [{"to": "4 As", "distance_Å": 2.65, "stretching_constant_eV_per_Å2": 5.3}], "principal_stiffnesses_against_moving_that_atom_alone_eV_per_Å2": {"Sn": [10.0, 10.0, 10.0], "In in the pure crystal": [8.4, 8.4, 8.4]}}, "PBEsol": {"mean_conductivity_at_300_K_without_free_carriers_W_per_m_K": {"pure": 21.6, "1e17 per cm³": 21.6, "1e18 per cm³": 21.5, "1e19 per cm³": 21.3, "1e20 per cm³": 19.7, "1e21 per cm³": 14.5}, "defects_per_cm3_that_lower_it_by": {"a tenth": 1.2e+20, "half": "over 1e21"}, "with_1e20_defects_per_cm3": {"fall_at_300_K_percent": 8.5, "added_thermal_resistivity_at_300_K_m_K_per_kW": 4.3, "conductivity_at_300_K_with_part_of_the_scattering_W_per_m_K": {"the change of mass alone": 21.5, "the change of the bonds alone": 19.7}, "other_conductivities_W_per_m_K": {"at 200 K": {"pure": 37.1, "with_defects": 32.1}, "at 400 K": {"pure": 14.6, "with_defects": 13.7}, "at 600 K": {"pure": 8.51, "with_defects": 8.24}, "with boundaries that limit free paths to 20 nm, at 300 K": {"pure": 3.21, "with_defects": 3.01}, "with boundaries that limit free paths to 100 nm, at 300 K": {"pure": 7.06, "with_defects": 6.42}, "with boundaries that limit free paths to 1000 nm, at 300 K": {"pure": 14.2, "with_defects": 12.8}}, "below_which_half_of_the_heat_is_carried_by_relaxation_times_at_300_K": {"frequency_THz": {"pure": 1.0}, "free_path_nm": {"pure": 360}}, "mean_scattering_rates_of_phonons_at_300_K_per_ns": {"0.5 THz": {"by_the_defects": 0.0075, "by_their_mass_alone": 9.3e-05, "by_their_bonds_alone": 0.0076, "in_the_pure_crystal": 3.2}, "1 THz": {"by_the_defects": 0.39, "by_their_mass_alone": 0.0035, "by_their_bonds_alone": 0.41, "in_the_pure_crystal": 7.5}, "1.5 THz": {"by_the_defects": 18, "by_their_mass_alone": 0.077, "by_their_bonds_alone": 18, "in_the_pure_crystal": 40}, "2 THz": {"by_the_defects": 18, "by_their_mass_alone": 0.059, "by_their_bonds_alone": 19, "in_the_pure_crystal": 110}}}, "lowest_resonance": {"frequency_THz": 2.2}, "the_guest's_neighbours": [{"to": "4 As", "distance_Å": 2.64, "stretching_constant_eV_per_Å2": 5.3}], "In's_neighbours_in_the_pure_crystal": [{"to": "4 As", "distance_Å": 2.65, "stretching_constant_eV_per_Å2": 5.2}], "principal_stiffnesses_against_moving_that_atom_alone_eV_per_Å2": {"Sn": [9.2, 9.2, 9.2], "In in the pure crystal": [7.9, 7.9, 7.9]}}}, "agreement": "At 300 K, 1e20 of these defects per cm³ lower the mean conductivity by 7.9% in r²SCAN, 7% in HSE06 and 8.5% in PBEsol. So the methods roughly agree on the added resistivity, whose largest value is 1.62 times the smallest. Beside that of the In that it replaces, the guest's mean stiffness is 18% higher in r²SCAN, 20% higher in HSE06 and 16% higher in PBEsol. In every method the change of the bonds alone scatters more than that of mass. The lowest resonance is at 2.3 THz in r²SCAN and 2.2 THz in PBEsol, but HSE06 has none in the range that was searched.", "structure": {"host": {"cell_in_Å": {"r²SCAN": {"a": 6.131}, "HSE06": {"a": 6.109}, "PBEsol": {"a": 6.123}}, "sites_in_r²SCAN": [["In", "4a", 0.0, 0.0, 0.0], ["As", "4c", 0.25, 0.25, 0.25]], "starting_structure": "a measured one from the Crystallography Open Database"}, "the_guest's_place_in_r²SCAN_as_fractions_of_the_cell": [0.0, 0.0, 0.0], "nearby_atoms_in_r²SCAN_in_Å_from_the_guest_with_x_along_a_and_y_in_the_plane_of_a_and_b": [["Sn", 0.0, 0.0, 0.0], ["As", 1.53, 1.53, 1.52], ["As", -1.53, -1.53, 1.53], ["As", -1.52, 1.53, -1.53], ["As", 1.53, -1.52, -1.53], ["In", 3.08, 3.08, -0.04], ["In", -3.08, -3.08, -0.03], ["In", -3.07, -0.03, -3.08], ["In", 0.03, 3.08, -3.08], ["In", 3.08, -0.03, 3.07], ["In", 0.03, -3.08, 3.08], ["In", 3.08, -3.07, 0.03], ["In", -0.03, -3.07, -3.08], ["In", 3.08, 0.03, -3.08], ["In", -3.07, 3.08, 0.03], ["In", -3.08, 0.03, 3.08], ["In", -0.03, 3.08, 3.08]]}, "notes": {"on all the methods": ["These values are for this defect alone, spread at random, with no clusters or precipitates. The higher concentrations may be far more than the crystal can dissolve.", "A charged defect comes with free carriers or with other defects that balance its charge, and their own scattering is left out, as is any heat that carriers conduct. For a shallow dopant, the free carriers can scatter more than the dopant does.", "The charge's pull on the ions is included only within the supercell. In 16 tests in r²SCAN, carrying it on to 11 Å by Coulomb's law typically raised the added resistivity by about 10% (from −4 to +21%), so it's probably a little low here, unless other charges screen that pull. The rates at the lowest frequencies typically rose by half, and at most nearly threefold, while some others fell. In 56 more tests it moved the lowest resonance by over 10% in about a tenth, and at most by a factor of two.", "Spin–orbit coupling is left out.", "In r²SCAN, the added resistivity at 1e20 per cm³ changes by 1.5% without the finest mesh of wavevectors, by relaxation times, and by 10% if the second neighbours' own force constants come from the strain alone.", "The pure crystal's band gap closes, or nearly so, at Γ in r²SCAN and PBEsol. The supercells' k-points avoid Γ, and have a gap.", "The pure crystal's own force constants and scattering rates were calculated once beforehand, in 125 core-hours, which the runs below leave out.", "VASP prints its BRMIX warning once in a charged cell's first, rough run, since that starts from neutral atoms' density. That one is harmless."]}, "run_times": ["r²SCAN relaxation in VASP, 3 runs (64 to 216 atoms): 872 to 1,164 s each on 32 vCPUs (AMD EPYC, Intel Xeon).", "r²SCAN relaxation in VASP (64 atoms): 68 s on 16 vCPUs (AMD EPYC).", "r²SCAN force constants in VASP (64 atoms): 1,086 s on 16 vCPUs (AMD EPYC).", "the change in the force constants, and the supercell's stability, 4 runs: 1 to 2 s each on 4 vCPUs (AMD EPYC).", "r²SCAN force constants in VASP, 2 runs (216 atoms): 1,717 to 2,467 s each on 32 vCPUs (AMD EPYC).", "the T-matrix, and the Boltzmann equation in phono3py, 3 runs: 275 to 373 s each on 16 vCPUs (AMD EPYC, Intel Xeon).", "the scattering's phase shifts, for any resonances, 3 runs: 75 to 81 s each on 16 vCPUs (AMD EPYC).", "HSE06 relaxation in VASP (64 atoms): 348 s on 16 vCPUs (Intel Xeon).", "HSE06 force constants in VASP (64 atoms): 1,564 s on 16 vCPUs (AMD EPYC).", "PBEsol relaxation in VASP, 2 runs (64 atoms): 305 to 350 s each on 16 vCPUs (AMD EPYC).", "PBEsol force constants in VASP (64 atoms): 160 s on 16 vCPUs (Intel Xeon)."]}